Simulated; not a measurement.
{"title": "On ZnF₂(110) with one added ZnF₂ unit, Sn(acac)₂ hands one acac to one Zn atom, and leaves with one of the surface's halogen atoms", "sort": "barrier of a ligand exchange", "process": "A model of a step in thermal atomic layer etching. Materials and reagents are varied systematically, so this pair needn't be a known or workable etch.", "equation": "F* + Sn(acac)₂ → acac* + SnF(acac)", "notation": "A star marks what is bound to the surface. Each gas is the one written molecule, though some would condense or form dimers, as those of Al and Ga do strongly. acac is acetylacetonate.", "surface": "ZnF₂(110) with one added ZnF₂ unit. The reacting atom is the added Zn. It starts with 5 F as neighbours, of which no F is terminal. Only paths that hand the ligand to that atom were searched.", "series": [{"series": "On fluorides and fluorinated surfaces, Sn(acac)₂ hands one acac to a metal atom, and leaves with one of the surface's halogen atoms", "what_changes": "the surface", "here": "ZnF₂(110) with one added ZnF₂ unit"}, {"series": "On surfaces of ZnF₂, Sn(acac)₂ hands one acac to a metal atom, and leaves with one of the surface's halogen atoms", "what_changes": "the face or the site", "here": "ZnF₂(110) with one added ZnF₂ unit"}, {"series": "On ZnF₂(110) with one added ZnF₂ unit, a reagent hands one acac to one Zn atom, and leaves with one of the surface's halogen atoms", "what_changes": "the reagent", "here": "Sn(acac)₂"}], "method": {"slab": "The slab was cut from the crystal, at r²SCAN+rVV10's lattice, as a stoichiometric and nonpolar one whose ending the learned potential PET-MAD chose. Both its sides were relaxed in r²SCAN+rVV10 before its lowest atoms were held. One formula unit was then put on top, in the lowest place that the potential found, as a model of a rough surface. For this record DFT relaxed all but the 40 held atoms of the slab's 147 (Zn₄₉F₉₈), in a periodic cell of 13.24 by 14.13 Å at 62° (1.65 nm²) that is 30 Å high.", "dft": "Plane-wave PAW DFT, with a cutoff of 570 eV (around which the plane waves fade out), the Γ point alone, Gaussian smearing of 0.02 eV and a dipole correction. Each gas is one molecule in a box, at the same cutoff. Structures were converged on r²SCAN+rVV10's own forces, to 0.03 eV/Å unless a doubt says otherwise, by our optimiser, in which a learned potential only chooses the next point. Each energy is then a single point with a search for lower electronic states, magnetic ones included. The values in HSE06-D3(BJ), rev-vdW-DF2, RPBE and ωB97M-V are such single points on r²SCAN+rVV10's structures, and not those methods' own minima or saddles. RPBE has no dispersion term, so can put a state that dispersion binds, as it does a large adsorbed molecule, far too high.", "search": "Paths were searched with the potential PET-MAD (PET-MAD-S 1.6, learned from r²SCAN without spin), with D3(BJ) added. From 64 choices of reacting atoms it relaxed 224 poses with the bonds half made, tried to climb from 44 of them to saddles, and drove the bonds from 20 other starts, and found 18 paths, repeats included. The choices were of these sorts: Sn goes to a bridging F of the same Zn atom; Sn goes to a bridging F that isn't bonded to that Zn atom. 2 of the lowest paths were then tried in DFT. Each saddle has a negative curvature in DFT, and was followed down on both sides. A lower path, or another reaction altogether, may exist. Any barrier between the gas and the path's start wasn't searched for in DFT. Where a path's products lie above its saddle, it was ranked mostly by their energy in the potential. The potential also searched for deeper bound states, from about 30 starts in which the ligand had already passed.", "zero_point_terms": "They are harmonic, from the vibrations of 14 atoms at and around the reacting bonds, with all the others held. None is given for a value whose free molecule isn't wholly among those atoms.", "warnings": "The optimiser's points go through the program's interface for dynamics, which can warn of a trajectory's energy whenever the search jumps to an unrelated structure. A real change of electronic state at a given structure shows against its single point, and is then listed as a doubt."}, "known_errors": ["This sort missed our check against the temperatures at which chlorosilanes begin to exchange Cl for F on fluoride powders, which tests only an order. Over 14 cases, the path's highest point over the free reagent in r²SCAN+rVV10 put 16 of 22 like pairs (73%) in the measured order, where the mark was 75% and chance gives 50%. No other reagent or sort of surface was tested. Si(CH₃)₄, which doesn't react, lay above SiCl₄ on 5 of the 5 fluorides that have both values, where the mark was 5 of 6. No single step's measured barrier was found.", "A search with twice the effort and another seed led DFT to a highest saddle or a product over 0.1 eV lower in 8 of 28 repeated cases (by up to 1.19 eV), and to another sort of outcome in 3. On bare oxides alone, it found a lower one in 4 of 7. A finer k-mesh changed 14 cases' energies by 0.003 eV on average (0.4% of their mean size), and by at most 0.01.", "Molecules and crystals passed our check of the changes between like cases, against measured or tabulated enthalpies, which include the vibrations that these energies lack. r²SCAN+rVV10's mean errors, with their shares of the enthalpies' mean size, were 0.17 eV (5%) for 19 sublimations of halides, 0.10 eV (9%) for 13 gaseous dimers and adducts, 0.31 eV (33%) for 9 gas reactions that each exchange two to four F for Cl (half of it from InF₃ alone) and 0.33 eV (35%) for 4 reactions that form gaseous acetylacetonates. In the first two groups its values mostly lie above the enthalpies. On r²SCAN+rVV10's structures the four shares were 4, 8, 50 and 52% in HSE06-D3(BJ); 11, 10, 39 and 46% in rev-vdW-DF2; 43, 42, 41 and 53% in RPBE; 4, 5, 35 and 24% in ωB97M-V.", "Energies are electronic ones, extrapolated to no smearing, with no zero-point, thermal or entropy terms and no spin–orbit coupling. They hold for this slab and coverage, and the slab's size wasn't varied for this case."], "doubts": ["Some of these results are doubtful; see the notes after them."], "reacting_bonds": {"site_and_mechanism": "Sn goes to a bridging F of the same Zn atom", "bonds_to_form": ["O163–Zn145", "Sn148–F146"], "bonds_to_break": ["Sn148–O163", "Sn148–O169"], "bonds_free_to_break_or_stay": ["F146–Zn145"]}, "outcome": "Two saddles were found on the path. This path's largest rise is from the path's start to the products apart. Off this path, a larger rise is the leaving molecule's desorption (with any later settling of the surface), after the exchange, from the most strongly bound state that a separate search found.", "values": [{"quantity": "barrier, for a later part of the step", "definition": "The energy of saddle 1 less that of the path's start. It's the path's largest rise from a minimum to a later saddle. Each method takes its own largest such value, among the sound states that it calculated, so in RPBE it's from intermediate 1 to saddle 2.", "eV": {"r²SCAN+rVV10": 0.93, "HSE06-D3(BJ)": 0.84, "rev-vdW-DF2": 0.8, "RPBE": 0.35, "ωB97M-V": 0.85}, "agreement": "The slab's 4 methods with dispersion span 0.13 eV, or 14% of r²SCAN+rVV10's value.", "zero_point_term_to_add_eV": {"r²SCAN+rVV10": -0.01}}, {"quantity": "saddle's energy from the gas, for a later part of the step", "definition": "The energy of saddle 1 less that of the reactants apart. It's negative where the saddle lies below the gas's level.", "eV": {"r²SCAN+rVV10": -1.28, "HSE06-D3(BJ)": -1.23, "rev-vdW-DF2": -1.08, "RPBE": 0.03, "ωB97M-V": -1.29}, "agreement": "The slab's 4 methods with dispersion agree on the sign, and span 0.21 eV, or 16% of r²SCAN+rVV10's value."}, {"quantity": "reverse barrier, for a part of the step", "definition": "The energy of saddle 1 less that of intermediate 1. It's the largest such rise on the way back from the path's end.", "eV": {"r²SCAN+rVV10": 0.44, "HSE06-D3(BJ)": 0.47, "rev-vdW-DF2": 0.45, "RPBE": 0.71, "ωB97M-V": 0.4}, "agreement": "The slab's 4 methods with dispersion span 0.07 eV, or 16% of r²SCAN+rVV10's value.", "zero_point_term_to_add_eV": {"r²SCAN+rVV10": -0.01}}, {"quantity": "largest rise", "definition": "Each method's own largest rise from one state to a later one, between the reactants and the products, among the path's states that it calculated. In r²SCAN+rVV10 it's from the path's start to the products apart.", "eV": {"r²SCAN+rVV10": 1.04, "HSE06-D3(BJ)": 0.9, "rev-vdW-DF2": 0.8, "RPBE": 0.35, "ωB97M-V": 1.03}, "agreement": "The slab's 4 methods with dispersion span 0.24 eV, or 23% of r²SCAN+rVV10's value."}, {"quantity": "reaction energy", "definition": "The energy of the products apart less that of the reactants apart. It's negative where the step releases energy. The surface after was relaxed from this path's end, and may not be in its lowest form.", "eV": {"r²SCAN+rVV10": -1.17, "HSE06-D3(BJ)": -1.17, "rev-vdW-DF2": -1.09, "RPBE": -0.78, "ωB97M-V": -1.12}, "agreement": "The slab's 4 methods with dispersion agree on the sign, and span 0.08 eV, or 7% of r²SCAN+rVV10's value. RPBE, without dispersion, has the same sign as r²SCAN+rVV10."}, {"quantity": "reaction energy before anything leaves", "definition": "The energy of the path's end less that of the reactants apart.", "eV": {"r²SCAN+rVV10": -1.6, "HSE06-D3(BJ)": -1.55, "rev-vdW-DF2": -1.37, "RPBE": -0.34, "ωB97M-V": -1.53}, "agreement": "The slab's 4 methods with dispersion agree on the sign, and span 0.23 eV, or 14% of r²SCAN+rVV10's value. RPBE, without dispersion, has the same sign as r²SCAN+rVV10."}, {"quantity": "desorption energy of what leaves", "definition": "The energy of the products apart less that of the path's end. It includes the surface's relaxation afterwards, and no barrier to it was searched for.", "eV": {"r²SCAN+rVV10": 0.43, "HSE06-D3(BJ)": 0.38, "rev-vdW-DF2": 0.28, "RPBE": -0.44, "ωB97M-V": 0.41}, "agreement": "The slab's 4 methods with dispersion agree on the sign, and span 0.15 eV, or 35% of r²SCAN+rVV10's value. RPBE, without dispersion, has the opposite sign to r²SCAN+rVV10."}, {"quantity": "energy of the deepest bound state that a separate search found", "definition": "From the reactants apart. The potential proposed it, and DFT relaxed it. The way into it wasn't calculated. In it the exchange is done, and the molecule that is to leave is still adsorbed. It has the bonds Zn43–O169 2.06, Zn48–F146 1.92, F134–Sn148 2.43, Zn145–O163 1.90, Zn145–O169 2.05, F146–Sn148 2.11, Sn148–O149 2.16 and Sn148–O155 2.13 Å.", "eV": {"r²SCAN+rVV10": -3.08, "HSE06-D3(BJ)": -2.96, "rev-vdW-DF2": -2.67, "RPBE": -1.05, "ωB97M-V": -3.0}, "agreement": "The slab's 4 methods with dispersion agree on the sign, and span 0.41 eV, or 13% of r²SCAN+rVV10's value. RPBE, without dispersion, has the same sign as r²SCAN+rVV10."}, {"quantity": "rise from that state", "definition": "The energy of the leaving gas and the surface after the step, less that state's. It is the leaving molecule's desorption (with any later settling of the surface), after the exchange, from the most strongly bound state that a separate search found. It matters only if the molecule reaches that state. The other values count from the path's own states.", "eV": {"r²SCAN+rVV10": 1.92, "HSE06-D3(BJ)": 1.79, "rev-vdW-DF2": 1.58, "RPBE": 0.27, "ωB97M-V": 1.88}, "agreement": "The slab's 4 methods with dispersion span 0.34 eV, or 18% of r²SCAN+rVV10's value."}], "notes": ["Where two minima follow each other on the path, the saddle between them wasn't located. They can differ in conformation or in bonding.", "No rate is given, since the barrier or the vibrations that were calculated don't support one."], "states": {"about": "All of these are r²SCAN+rVV10's, unless a key names another method. An atom's number is its place in the cell, and a bonded neighbour is any atom within about 1.3 times the sum of the covalent radii, which at a saddle can be a mere contact. Energies count from the surface before the step, with any arriving gas far away. An imaginary wavenumber is from DFT's curvature along a direction that the optimiser's model gave, so its size is a lower limit. Stiff vibrations are the harmonic ones above 1300 cm⁻¹, of the atoms around the reacting bonds alone. A slab's gap and edges are those of the whole thin slab at its k-points, surface states and underside included, so they aren't the material's own. Where a molecule has no bound empty level, its LUMO is a state of its box. The dipole is the whole cell's, and is positive where its positive end is on top.", "in_order": [{"state": "the surface before the step", "is": "a minimum", "lengths_Å": {"F146–Zn145": 1.9}, "bonded_neighbours_Å": {"Zn145": "F146 1.90, F147 1.90, F131 2.05, F130 2.05, F100 2.15", "F146": "Zn145 1.90, Zn43 1.94"}, "bader_charges_e": {"Zn145": 1.5, "F146": -0.74}, "gap_eV": {"r²SCAN+rVV10": 3.8, "HSE06-D3(BJ)": 5.57}, "band_edges_from_the_vacuum_eV": {"r²SCAN+rVV10": {"highest_filled": -8.2, "lowest_empty": -4.39}, "HSE06-D3(BJ)": {"highest_filled": -9.48, "lowest_empty": -3.92}}, "dipole_e_Å": 0.12}, {"state": "the arriving gas", "is": "a molecule of SnC₁₀H₁₄O₄", "lengths_Å": {"Sn148–O163": 2.26, "Sn148–O169": 2.15}, "stiff_vibrations_per_cm": [1401, 1563], "bonded_neighbours_Å": {"Sn148": "O155 2.15, O169 2.15, O149 2.26, O163 2.26", "O163": "C164 1.26, Sn148 2.26", "O169": "C167 1.28, Sn148 2.15"}, "bader_charges_e": {"Sn148": 1.45, "O163": -1.24, "O169": -1.25}, "homo_lumo_gap_eV": {"r²SCAN+rVV10": 3.75, "HSE06-D3(BJ)": 4.62}}, {"state": "the path's start", "is": "a minimum", "energy_eV": -2.2, "lengths_Å": {"O163–Zn145": 4.3, "Sn148–F146": 3.97, "Sn148–O163": 2.83, "Sn148–O169": 2.33, "F146–Zn145": 1.92}, "stiff_vibrations_per_cm": [1357, 1532], "bonded_neighbours_Å": {"Zn145": "F147 1.92, F146 1.92, F131 2.11, F130 2.28, O169 1.99", "F146": "Zn145 1.92, Zn43 1.93", "Sn148": "O149 2.13, O155 2.19, O169 2.33, F130 2.57", "O163": "C164 1.27, Zn48 2.04", "O169": "C167 1.31, Zn145 1.99, Sn148 2.33"}, "bader_charges_e": {"Zn145": 1.48, "F146": -0.75, "Sn148": 1.53, "O163": -1.24, "O169": -1.25, "sum over the atoms from the gas": 0.21}, "gap_eV": {"r²SCAN+rVV10": 2.98, "HSE06-D3(BJ)": 3.91}, "dipole_e_Å": 1.36, "other_bonds_since_the_reactants": "Zn48–O163, F130–Sn148 and Zn145–O169 formed"}, {"state": "saddle 1", "is": "a saddle", "energy_eV": -1.28, "lengths_Å": {"O163–Zn145": 2.47, "Sn148–F146": 3.56, "Sn148–O163": 2.86, "Sn148–O169": 2.24, "F146–Zn145": 1.98}, "angles_deg": {"Sn148–O163–Zn145": 76, "F146–Zn145–O163": 137, "O163–Sn148–F146": 80, "O169–Sn148–F146": 49, "Zn145–F146–Sn148": 66}, "imaginary_wavenumber_per_cm": 62, "stiff_vibrations_per_cm": [1313, 1581], "bonded_neighbours_Å": {"Zn145": "F147 1.94, F146 1.98, F130 2.12, F131 2.15, O169 2.04", "F146": "Zn43 1.89, Zn145 1.98", "Sn148": "O149 2.12, O155 2.15, O169 2.24", "O163": "C164 1.25", "O169": "C167 1.33, Zn145 2.04, Sn148 2.24"}, "bader_charges_e": {"Zn145": 1.48, "F146": -0.76, "Sn148": 1.49, "O163": -1.22, "O169": -1.25}, "gap_eV": {"r²SCAN+rVV10": 2.72, "HSE06-D3(BJ)": 3.82}, "dipole_e_Å": 1.38}, {"state": "intermediate 1", "is": "a minimum", "energy_eV": -1.72, "lengths_Å": {"O163–Zn145": 1.97, "Sn148–F146": 2.31, "Sn148–O163": 4.47, "Sn148–O169": 2.19, "F146–Zn145": 2.1}, "stiff_vibrations_per_cm": [1358, 1561], "bonded_neighbours_Å": {"Zn145": "F147 1.94, F130 2.09, F146 2.10, O163 1.97, O169 2.18", "F146": "Zn43 1.94, Zn145 2.10, Sn148 2.31", "Sn148": "O149 2.11, O169 2.19, O155 2.21, F146 2.31", "O163": "C164 1.26, Zn145 1.97", "O169": "C167 1.30, Zn145 2.18, Sn148 2.19"}, "bader_charges_e": {"Zn145": 1.49, "F146": -0.78, "Sn148": 1.51, "O163": -1.2, "O169": -1.27}, "gap_eV": {"r²SCAN+rVV10": 2.72, "HSE06-D3(BJ)": 3.64}, "dipole_e_Å": 1.42, "other_bonds_since_the_reactants": "Zn145–O169 formed, and F100–Zn145 parted"}, {"state": "saddle 2", "is": "a saddle", "energy_eV": -1.38, "lengths_Å": {"O163–Zn145": 1.96, "Sn148–F146": 2.14, "Sn148–O163": 4.98, "Sn148–O169": 3.06, "F146–Zn145": 2.26}, "angles_deg": {"Sn148–O163–Zn145": 42, "F146–Zn145–O163": 146, "O163–Sn148–F146": 52, "O169–Sn148–F146": 55, "Zn145–F146–Sn148": 118}, "imaginary_wavenumber_per_cm": 45, "stiff_vibrations_per_cm": [1418, 1570], "bonded_neighbours_Å": {"Zn145": "F147 1.93, F130 2.13, F146 2.26, O163 1.96, O169 2.01", "F146": "Zn43 1.98, Zn145 2.26, Sn148 2.14", "Sn148": "O149 2.08, O155 2.14, F146 2.14", "O163": "C164 1.27, Zn145 1.96", "O169": "C167 1.28, Zn145 2.01"}, "bader_charges_e": {"Zn145": 1.47, "F146": -0.76, "Sn148": 1.53, "O163": -1.21, "O169": -1.24}, "gap_eV": {"r²SCAN+rVV10": 2.49, "HSE06-D3(BJ)": 3.43}, "dipole_e_Å": 1.52, "other_bonds_since_the_reactants": "F100–Zn145 parted"}, {"state": "intermediate 2", "is": "a minimum", "energy_eV": -1.63, "lengths_Å": {"O163–Zn145": 1.97, "Sn148–F146": 2.07, "Sn148–O163": 5.46, "Sn148–O169": 4.48, "F146–Zn145": 2.66}, "other_bonds_since_the_reactants": "Zn42–Sn148 and Zn145–O169 formed, and F100–Zn145 parted"}, {"state": "the path's end", "is": "a minimum", "energy_eV": -1.6, "lengths_Å": {"O163–Zn145": 1.96, "Sn148–F146": 2.11, "Sn148–O163": 5.36, "Sn148–O169": 4.08, "F146–Zn145": 2.21}, "stiff_vibrations_per_cm": [1414, 1558], "bonded_neighbours_Å": {"Zn145": "F147 1.95, F130 2.10, F146 2.21, O163 1.96, O169 1.98", "F146": "Zn43 2.08, Zn145 2.21, Sn148 2.11", "Sn148": "O149 2.06, O155 2.07, F146 2.11, Zn42 2.90", "O163": "C164 1.27, Zn145 1.96", "O169": "C167 1.27, Zn145 1.98"}, "bader_charges_e": {"Zn145": 1.47, "F146": -0.77, "Sn148": 1.54, "O163": -1.21, "O169": -1.23}, "gap_eV": {"r²SCAN+rVV10": 2.26, "HSE06-D3(BJ)": 3.21}, "dipole_e_Å": 1.36, "other_bonds_since_the_reactants": "Zn42–Sn148 and Zn145–O169 formed, and F100–Zn145 and F131–Zn145 parted"}, {"state": "the surface after the step", "is": "a minimum", "lengths_Å": {"O163–Zn145": 1.9}, "stiff_vibrations_per_cm": [1389, 1559], "bonded_neighbours_Å": {"Zn145": "O163 1.90, O169 2.05, F147 1.91, F131 2.07", "O163": "C164 1.27, Zn145 1.90", "O169": "C167 1.30, Zn145 2.05, Zn43 2.05"}, "bader_charges_e": {"Zn145": 1.47, "O163": -1.21, "O169": -1.23}, "gap_eV": {"r²SCAN+rVV10": 2.81, "HSE06-D3(BJ)": 3.75}, "band_edges_from_the_vacuum_eV": {"r²SCAN+rVV10": {"highest_filled": -6.52, "lowest_empty": -3.71}, "HSE06-D3(BJ)": {"highest_filled": -7.0, "lowest_empty": -3.24}}, "dipole_e_Å": 0.72, "other_bonds_since_the_reactants": "Zn43–O169 and Zn145–O169 formed"}, {"state": "the leaving gas", "is": "a molecule of SnC₅H₇O₂F", "lengths_Å": {"Sn148–F146": 1.96}, "bonded_neighbours_Å": {"F146": "Sn148 1.96", "Sn148": "F146 1.96, O149 2.13, O155 2.13"}, "bader_charges_e": {"F146": -0.76, "Sn148": 1.44}, "homo_lumo_gap_eV": {"r²SCAN+rVV10": 3.84, "HSE06-D3(BJ)": 4.66}}]}, "structures": {"about": "Positions in Å of the reacting groups and the atoms that hold them, with the vacuum along +z. The minima and saddles are r²SCAN+rVV10's. The slab is periodic in its plane, so two bonded atoms may be printed a cell apart.", "the path's start": "Zn42 9.95 3.10 13.79; Zn43 9.94 6.23 13.94; Zn48 16.54 6.26 14.11; F130 13.10 6.23 14.97; F131 13.18 9.16 15.06; Zn145 11.81 7.83 15.96; F146 10.40 6.53 15.79; F147 10.56 9.28 15.85; Sn148 13.84 5.06 17.14; O149 11.77 4.57 17.14; C150 10.86 4.74 18.03; C151 9.49 4.30 17.64; C152 11.08 5.28 19.31; C153 12.33 5.58 19.85; C154 12.41 6.09 21.26; O155 13.45 5.43 19.27; H156 8.80 4.28 18.48; H157 9.54 3.31 17.19; H158 9.11 4.98 16.87; H159 10.22 5.40 19.94; H160 13.06 5.43 21.85; H161 11.44 6.17 21.74; H162 12.90 7.07 21.26; O163 15.94 6.61 16.03; C164 16.32 7.45 16.90; C165 17.79 7.73 17.05; C166 15.43 8.20 17.72; C167 14.05 8.24 17.73; C168 13.34 9.41 18.33; O169 13.27 7.32 17.23; H170 18.39 6.92 16.64; H171 18.04 7.90 18.10; H172 18.07 8.64 16.51; H173 15.92 8.96 18.32; H174 14.01 10.09 18.84; H175 12.56 9.06 19.01; H176 12.84 9.97 17.52", "saddle 1": "Zn42 9.98 3.10 13.77; Zn43 9.96 6.24 13.88; Zn48 16.60 6.24 13.81; F130 13.06 6.36 15.08; F131 13.08 9.21 15.03; Zn145 11.81 7.78 16.03; F146 10.41 6.43 15.71; F147 10.52 9.22 15.83; Sn148 12.91 5.40 18.01; O149 11.14 4.39 17.46; C150 10.02 4.41 18.09; C151 8.83 4.03 17.27; C152 9.87 4.74 19.44; C153 10.89 5.08 20.32; C154 10.59 5.24 21.78; O155 12.12 5.28 20.00; H156 7.94 3.84 17.87; H157 9.04 3.16 16.66; H158 8.62 4.86 16.59; H159 8.87 4.66 19.85; H160 11.13 4.47 22.34; H161 9.53 5.17 22.00; H162 10.98 6.20 22.13; O163 14.03 7.87 17.12; C164 13.97 8.84 17.91; C165 15.06 9.88 17.85; C166 12.87 9.04 18.81; C167 11.74 8.27 18.77; C168 10.52 8.61 19.54; O169 11.61 7.21 17.98; H170 16.00 9.42 17.55; H171 15.17 10.42 18.78; H172 14.77 10.60 17.07; H173 12.88 9.91 19.45; H174 10.67 9.43 20.23; H175 10.15 7.73 20.07; H176 9.74 8.88 18.82", "saddle 2": "Zn42 10.01 3.10 13.76; Zn43 9.98 6.26 13.83; Zn48 16.61 6.24 13.80; F130 12.99 6.38 15.12; F131 13.15 9.26 15.03; Zn145 11.92 7.68 16.42; F146 10.35 6.20 15.77; F147 10.59 8.96 15.84; Sn148 10.27 4.30 16.77; O149 8.27 4.74 17.06; C150 7.53 4.65 18.11; C151 6.08 4.89 17.88; C152 8.01 4.33 19.38; C153 9.35 4.10 19.71; C154 9.73 3.80 21.13; O155 10.34 4.12 18.90; H156 5.50 4.86 18.80; H157 5.73 4.13 17.17; H158 5.96 5.85 17.37; H159 7.29 4.28 20.18; H160 10.13 2.79 21.18; H161 8.88 3.88 21.81; H162 10.52 4.48 21.44; O163 13.60 7.97 17.39; C164 13.66 8.18 18.64; C165 14.98 8.71 19.13; C166 12.61 7.97 19.55; C167 11.37 7.41 19.23; C168 10.29 7.39 20.27; O169 11.05 6.96 18.08; H170 15.77 8.01 18.85; H171 14.99 8.85 20.21; H172 15.19 9.65 18.63; H173 12.77 8.28 20.58; H174 10.69 7.37 21.29; H175 9.61 6.56 20.11; H176 9.71 8.31 20.16", "the path's end": "Zn42 10.01 3.08 13.77; Zn43 10.02 6.27 13.84; Zn48 16.60 6.24 13.81; F130 12.96 6.38 15.12; F131 13.17 9.31 15.01; Zn145 11.86 7.57 16.46; F146 10.41 6.02 15.86; F147 10.59 8.86 15.75; Sn148 10.00 4.05 16.51; O149 8.17 4.73 17.17; C150 7.89 5.36 18.25; C151 6.51 5.90 18.30; C152 8.78 5.54 19.32; C153 10.12 5.16 19.34; C154 10.97 5.44 20.53; O155 10.74 4.54 18.38; H156 6.28 6.38 19.25; H157 5.80 5.09 18.10; H158 6.40 6.61 17.48; H159 8.40 6.06 20.18; H160 11.41 4.50 20.88; H161 10.41 5.91 21.34; H162 11.79 6.09 20.22; O163 13.57 7.96 17.33; C164 13.56 8.94 18.15; C165 14.83 9.73 18.23; C166 12.46 9.32 18.93; C167 11.22 8.66 18.93; C168 10.11 9.15 19.82; O169 10.94 7.64 18.21; H170 15.69 9.05 18.24; H171 14.87 10.40 19.08; H172 14.90 10.33 17.31; H173 12.57 10.18 19.57; H174 10.42 9.99 20.44; H175 9.77 8.33 20.45; H176 9.27 9.45 19.19", "the deeper bound state": "Zn43 10.01 6.21 13.99; Zn48 3.44 6.25 13.92; F100 11.31 7.79 13.77; F131 13.11 9.21 15.12; F134 6.50 6.21 15.16; Zn145 11.74 7.96 16.02; F146 3.84 6.38 15.80; F147 10.33 9.24 15.82; Sn148 5.31 6.02 17.26; O149 3.87 7.31 18.23; C150 3.76 8.57 17.98; C151 2.38 9.13 18.11; C152 4.82 9.41 17.64; C153 6.16 8.99 17.55; C154 7.26 10.00 17.64; O155 6.52 7.77 17.44; H156 2.35 10.21 17.95; H157 1.98 8.90 19.10; H158 1.73 8.64 17.38; H159 4.63 10.47 17.58; H160 7.51 10.13 18.70; H161 6.96 10.96 17.24; H162 8.15 9.64 17.13; O163 12.54 7.63 17.72; C164 12.49 6.50 18.28; C165 13.43 6.32 19.44; C166 11.67 5.42 17.90; C167 10.80 5.33 16.82; C168 10.10 4.01 16.62; O169 10.56 6.28 15.97; H170 14.45 6.33 19.06; H171 13.26 5.39 19.97; H172 13.33 7.16 20.12; H173 11.75 4.53 18.50; H174 9.97 3.49 17.56; H175 10.76 3.38 16.00; H176 9.13 4.15 16.14"}, "notes_on_the_results": {"doubts": ["Off the path, the search met a minimum at -2.75 eV in r²SCAN+rVV10, in which bonds have already changed (Sn148–O163 parted). So there may be an easier way, and no value counts from it.", "At the path's start Sn148–O163 parted already. No saddle was located for that, and one may lie higher.", "DFT also converged a saddle 0.66 eV lower, on a proposed path that it didn't follow. That may belong to only a part of the step or lead to a poorer product, or the barrier may be that much lower."]}, "run_times": ["search for a molecule's low forms with the learned potential OrbMol-v2, 2 runs (16 to 29 atoms): 108 to 932 s each on 8 vCPUs (AMD EPYC).", "search for the step's paths with the learned potential PET-MAD and D3(BJ) (176 atoms): 6,689 s on 16 vCPUs (Intel Xeon).", "r²SCAN+rVV10 relaxation, with the learned potential PET-MAD choosing the steps, 10 runs (147 to 176 atoms): 62 to 665 s each on 16 vCPUs (AMD EPYC, Intel Xeon).", "r²SCAN+rVV10 single point, with a search for lower electronic states, 16 runs (147 to 176 atoms): 62 to 522 s each on 16 vCPUs (AMD EPYC, Intel Xeon, Intel Xeon 6975P-C, Intel Xeon Platinum 8488C).", "r²SCAN+rVV10 relaxation of a molecule in the DFT code, with the learned potential PET-MAD choosing the steps, 2 runs (29 atoms): 73 to 370 s each on 16 vCPUs (AMD EPYC).", "r²SCAN+rVV10 single point of a molecule in the DFT code, with a search for lower electronic states, 2 runs (29 atoms): 47 s each on 16 vCPUs (AMD EPYC).", "r²SCAN+rVV10 search for saddles and their ends in the DFT code, with the learned potential PET-MAD choosing the steps, 3 runs (176 atoms): 1,423 to 4,223 s each on 16 vCPUs (AMD EPYC, Intel Xeon).", "r²SCAN+rVV10 relaxation of a molecule in the DFT code, with the learned potential PET-MAD choosing the steps, 2 runs (16 atoms): 56 to 58 s each on 8 vCPUs (AMD EPYC).", "r²SCAN+rVV10 single point of a molecule in the DFT code, with a search for lower electronic states, 3 runs (16 atoms): 53 to 66 s each on 8 vCPUs (AMD EPYC, AMD EPYC 9755).", "rev-vdW-DF2 single point of a molecule in the DFT code, with a search for lower electronic states, 2 runs (29 atoms): 32 to 41 s each on 16 vCPUs (AMD EPYC).", "RPBE single point of a molecule in the DFT code, with a search for lower electronic states, 2 runs (29 atoms): 17 to 22 s each on 16 vCPUs (AMD EPYC, Intel Xeon).", "HSE06-D3(BJ) single point of a molecule in the DFT code, with a search for lower electronic states, 4 runs (16 to 29 atoms): 10 to 19 s each on one H200.", "ωB97M-V single point of a molecule in the DFT code, with a search for lower electronic states, 2 runs (16 to 29 atoms): 19 to 26 s each on one H100.", "rev-vdW-DF2 single point of a molecule in the DFT code, with a search for lower electronic states, 2 runs (16 atoms): 34 to 44 s each on 8 vCPUs (AMD EPYC).", "RPBE single point of a molecule in the DFT code, with a search for lower electronic states, 2 runs (16 atoms): 20 to 27 s each on 8 vCPUs (AMD EPYC).", "rev-vdW-DF2 single point, with a search for lower electronic states, 5 runs (147 to 176 atoms): 82 to 199 s each on 16 vCPUs (AMD EPYC, Intel Xeon, Intel Xeon 6975P-C).", "RPBE single point, with a search for lower electronic states, 5 runs (147 to 176 atoms): 43 to 220 s each on 16 vCPUs (AMD EPYC, Intel Xeon, Intel Xeon 6975P-C).", "HSE06-D3(BJ) single point, with a search for lower electronic states, 2 runs (147 to 160 atoms): 349 to 567 s each on 16 vCPUs (Intel Xeon).", "ωB97M-V single point, with a search for lower electronic states (147 atoms): 1,938 s on 16 vCPUs (Intel Xeon).", "rev-vdW-DF2 single points on 5 structures in the DFT code, with a search for lower electronic states (176 atoms): 938 s on 16 vCPUs (Intel Xeon).", "RPBE single points on 5 structures in the DFT code, with a search for lower electronic states (176 atoms): 1,322 s on 16 vCPUs (Intel Xeon).", "HSE06-D3(BJ) single points on 5 structures in the DFT code, with a search for lower electronic states (176 atoms): 104 s on one H100.", "ωB97M-V single points on 5 structures in the DFT code, with a search for lower electronic states (176 atoms): 297 s on one H100.", "r²SCAN+rVV10 force constants by finite differences in the DFT code, 9 runs (29 to 176 atoms): 400 to 4,383 s each on 16 vCPUs (AMD EPYC, Intel Xeon, Intel Xeon 6975P-C).", "r²SCAN+rVV10 force constants by finite differences in the DFT code (16 atoms): 155 s on 8 vCPUs (AMD EPYC).", "HSE06-D3(BJ) single point, with a search for lower electronic states, 3 runs (176 atoms): 23 to 35 s each on one H100.", "ωB97M-V single point, with a search for lower electronic states, 3 runs (176 atoms): 54 to 67 s each on one H100.", "search for bound states with the learned potential PET-MAD and D3(BJ) (176 atoms): 889 s on 16 vCPUs (AMD EPYC).", "search for low forms with the learned potential PET-MAD and D3(BJ) (160 atoms): 2,422 s on 16 vCPUs (AMD EPYC).", "a run of the DFT code that needed more memory (160 atoms): 1,156 s on 16 vCPUs (AMD EPYC).", "ωB97M-V single point, with a search for lower electronic states (160 atoms): 2,250 s on 32 vCPUs (Intel Xeon).", "r²SCAN+rVV10 relaxation of a molecule in the DFT code, with the learned potential OrbMol-v2 choosing the steps, 2 runs (16 to 29 atoms): 28 to 823 s each on 16 vCPUs (AMD EPYC).", "ωB97M-V single point of a molecule in the DFT code, with a search for lower electronic states, 2 runs (16 to 29 atoms): 23 to 29 s each on one H200."]}